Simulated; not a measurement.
{"formula": "Li4NH", "space_group": "I4_1/a", "property": "quasiparticle band gap", "method": {"name": "G₀W₀ from r²SCAN, without phonons or spin–orbit coupling", "program": "dft", "known_error": "In our tests on 44 semiconductors without heavy atoms, none an oxide, G₀W₀ from r²SCAN missed the measured band gap by 0.15 eV on average, and was more often too wide."}, "notes": ["Excitons absorb light below this gap: by some tens of meV in a covalent semiconductor, by up to several tenths of an eV in an oxide, and by 1 to 4 eV where molecular ions or separate groups, such as NO₂⁻ or VO₄³⁻, hold them.", "The DFT code gives the quasiparticle levels, and our own scripts extrapolate them in plane waves and k-points and interpolate them onto a denser mesh of k-points.", "Coordinates of k are in the reciprocal axes of the conventional cell."], "structure": {"origin_choice": 2, "cell": {"a": 4.831, "c": 9.832}, "sites": [["Li", "16f", 0.1922, 0.0441, 0.2824], ["N", "4a", 0, 0.25, 0.125], ["H", "4b", 0, 0.25, 0.625]], "relaxed_in": "r²SCAN", "starting_structure": "a measured one from the Crystallography Open Database"}, "values": {"band_gap_eV": 3.53, "gap_type": "indirect", "valence_top_at": "near k = (0.37, 0.42, 0.44)", "conduction_bottom_at": "Γ", "least_direct_gap_eV": 3.9, "least_direct_gap_at": "Γ", "numerical_error_eV": 0.08, "quasiparticle_weight_at_valence_top": 0.71, "quasiparticle_weight_at_conduction_bottom": 0.8, "gap_between_the_same_states_in_r²SCAN_eV": 2.47, "gap_between_the_same_states_with_bare_exchange_eV": 9.5}, "ground_state": {"method": "r²SCAN", "program": "dft", "energy_above_hull_meV_per_atom": 0, "band_gap_eV": 2.47, "magnetic_order": "none"}, "notes_on_the_results": {"notes": ["On 64 k-points, with the screening and the empty bands cut off at 100 eV, G₀W₀'s gap is an unconverged 3.02 eV. Extrapolating the mesh, from 27 and 64 points, changes that by +0.01 eV. Extrapolating the basis, by runs with harder PAW files and cutoffs of up to 260 eV on a coarser mesh, and by a remainder that is fitted to higher cutoffs in small cells, changes it by +0.50 eV. An edge lies between the mesh's points, where the correction is interpolated. The numerical error is about ±0.08 eV, mostly from the basis."]}, "run_times": {"this_property": ["G₀W₀@r²SCAN quasiparticle energies with their ground state, 6 runs (12 atoms): from 9 s (3×3×3 k-mesh, 279 bands, 100 eV screening cutoff) to 92 s (16 k-points, 1,110 bands, 260 eV screening cutoff) on 4 vCPUs (AMD EPYC), summing to 3.1 min.", "r²SCAN single point with band energies (12 atoms, 75 k-points, bands at 12 k-points): 4 s on 4 vCPUs (AMD EPYC).", "Together these used 13 vCPU-minutes."]}}